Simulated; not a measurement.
{"conductor": "Cu (fcc)", "space_group": "Fm-3m (225)", "shape": "a free-standing (111) film", "atoms_in_the_bare_cut's_repeat": "Cu24", "nominal_thickness_nm_at_r²SCAN's_lattice": 4.95, "series": ["The (111) films of Cu (fcc)"], "about": "The ballistic conductance counts the channels that are open along the current, with the atoms at rest. It's the most that this perfect periodic structure could pass, with ideal contacts, and isn't a resistivity: a real line conducts far less once it's longer than a mean free path, and roughness can scatter its surface's states most.", "method": "Plane-wave PAW DFT in VASP, in r²SCAN, PBEsol and RPBE, at 450 eV, with the datasets Cu, about 15 Å of vacuum and no dipole correction. The structure is r²SCAN's, and in PBEsol and RPBE it's scaled evenly to that method's own bulk volume, without being relaxed again. The self-consistent run, which gives the work function, has a Gaussian smearing of 0.06 eV, and k-points that span 96 Å or more. In its fixed potential we took the bands and their slopes at 127 k-points in r²SCAN. Our own script then continued each level linearly across its cell of that mesh, found the chemical potential at 300 K, and averaged the number of open channels over the electrons' energies. The bulk's values are calculated likewise, along the same direction. The nominal thickness is that of a layer that holds the conductor's atoms at the bulk's mean volume for an atom. The excess energy is at 0 K, over as much of the bulk crystal as its atoms make. 1 fΩ m² is 10⁻¹⁵ Ω m², and one quantum is 77.5 µS.", "structure_found_by": "It's a flat cut through the crystal. It keeps r²SCAN's bulk lattice along its plane, in the shortest repeat. PBEsol relaxed all its atoms, both as cut and from a shaken start with no symmetry. The shaken one ended no lower, to within 8 meV, so r²SCAN then relaxed the other. Longer repeats and other packings weren't searched, so it needn't be the lowest form, and a real film might reconstruct or break up. r²SCAN's relaxation has 0.1 eV of smearing, and k-points that span 40 Å or more. With those it also tried a start with parallel moments and one with mixed signs. No moment of 0.1 μB stayed that lowers the cell by 3 meV, so the final runs start with no spin.", "tests": "Our sums gave free electrons' exact conductance within 1% in one, two and three dimensions, but they can miscount at a node or a small gap, usually upwards, unless the mesh there is very fine. Several metals' bulk conductances are within about 1% of those that a second code, our DFT code, gave by another method, and CoSi's and CuAl2's within 3%. A finer mesh moved most tested bulks' by at most about 1%. In seven films, of Cu, Ru, Mo, NiAl, MoP, CoSi and NbAs, a cutoff of 600 eV, 5 Å more vacuum, denser k-points or a finer mesh for the bands moved r²SCAN's conductance by at most 1.1%, its excess energy by 0.4% and its work function by 0.03 eV (0.7%). ", "lab_check": "The conductance hasn't been checked against measurements. The work functions missed our check, on 24 clean faces of ten elements, in films of 1.5 nm or more, against Derry, Kern and Worth's recommended values (as arXiv:1902.07811 quotes them). On average r²SCAN's were 0.28 eV (5.9%) off, PBEsol's 0.20 eV (4.2%) and RPBE's 0.41 eV (8.7%), mostly too low, where our mark was 5%. Their changes between faces were 38 to 43% off, against a mark of 35%, though about 89% had the right sign.", "results": {"r²SCAN": {"ballistic_conductance_along": {"[10-1]": {"in_quanta_of_2e2_over_h_per_nm_of_width": 73.8, "per_area_of_the_cross_section_per_fOhm_m2": 1.15, "the_bulk's_per_fOhm_m2": 1.17, "over_the_bulk's": 0.982, "quanta_with_the_chemical_potential_shifted_by_eV": {"-0.2": 72.9, "-0.1": 73.2, "+0.1": 74.2, "+0.2": 74.2}, "conductivity_over_the_bulk's_if_all_states_had_one_lifetime": 0.928}, "[1-21]": {"in_quanta_of_2e2_over_h_per_nm_of_width": 68.7, "per_area_of_the_cross_section_per_fOhm_m2": 1.07, "the_bulk's_per_fOhm_m2": 1.13, "over_the_bulk's": 0.952, "quanta_with_the_chemical_potential_shifted_by_eV": {"-0.2": 68.1, "-0.1": 68.2, "+0.1": 69.1, "+0.2": 69.0}, "conductivity_over_the_bulk's_if_all_states_had_one_lifetime": 0.928}}, "density_of_states_at_the_chemical_potential_per_eV_and_atom_of_the_conductor": 0.286, "the_bulk's_density_of_states": 0.282, "work_function_eV": 4.83, "excess_energy_eV_per_atom": 0.044, "excess_energy_per_nominal_surface_J_m2": 1.54}, "PBEsol": {"lengths_scaled_by": 0.9966, "ballistic_conductance_along": {"[10-1]": {"in_quanta_of_2e2_over_h_per_nm_of_width": 74.1, "per_area_of_the_cross_section_per_fOhm_m2": 1.16, "the_bulk's_per_fOhm_m2": 1.18, "over_the_bulk's": 0.983, "quanta_with_the_chemical_potential_shifted_by_eV": {"-0.2": 73.2, "-0.1": 73.6, "+0.1": 74.6, "+0.2": 74.6}, "conductivity_over_the_bulk's_if_all_states_had_one_lifetime": 0.929}, "[1-21]": {"in_quanta_of_2e2_over_h_per_nm_of_width": 69.0, "per_area_of_the_cross_section_per_fOhm_m2": 1.08, "the_bulk's_per_fOhm_m2": 1.14, "over_the_bulk's": 0.953, "quanta_with_the_chemical_potential_shifted_by_eV": {"-0.2": 68.3, "-0.1": 68.6, "+0.1": 69.4, "+0.2": 69.4}, "conductivity_over_the_bulk's_if_all_states_had_one_lifetime": 0.929}}, "density_of_states_at_the_chemical_potential_per_eV_and_atom_of_the_conductor": 0.3, "the_bulk's_density_of_states": 0.295, "work_function_eV": 4.92, "excess_energy_eV_per_atom": 0.046, "excess_energy_per_nominal_surface_J_m2": 1.61}, "RPBE": {"lengths_scaled_by": 1.0272, "ballistic_conductance_along": {"[10-1]": {"in_quanta_of_2e2_over_h_per_nm_of_width": 72.3, "per_area_of_the_cross_section_per_fOhm_m2": 1.1, "the_bulk's_per_fOhm_m2": 1.12, "over_the_bulk's": 0.984, "quanta_with_the_chemical_potential_shifted_by_eV": {"-0.2": 71.1, "-0.1": 71.5, "+0.1": 72.7, "+0.2": 72.8}, "conductivity_over_the_bulk's_if_all_states_had_one_lifetime": 0.933}, "[1-21]": {"in_quanta_of_2e2_over_h_per_nm_of_width": 67.2, "per_area_of_the_cross_section_per_fOhm_m2": 1.02, "the_bulk's_per_fOhm_m2": 1.07, "over_the_bulk's": 0.954, "quanta_with_the_chemical_potential_shifted_by_eV": {"-0.2": 66.3, "-0.1": 66.7, "+0.1": 67.5, "+0.2": 67.6}, "conductivity_over_the_bulk's_if_all_states_had_one_lifetime": 0.933}}, "density_of_states_at_the_chemical_potential_per_eV_and_atom_of_the_conductor": 0.313, "the_bulk's_density_of_states": 0.309, "work_function_eV": 4.57, "excess_energy_eV_per_atom": 0.033, "excess_energy_per_nominal_surface_J_m2": 1.09}}, "agreement_on_the_conductance_per_area": {"[10-1]": {"range_across_methods_as_percent_of_their_mean": 6, "it_is": "within 3% of the bulk's in at least one method"}, "[1-21]": {"range_across_methods_as_percent_of_their_mean": 6, "it_is": "below the bulk's in every method"}}, "inside_the_film": {"about": "In r²SCAN. The shares of the conductance along [10-1] weigh each state by its projections on the atoms' spheres, which favour d orbitals.", "layers": 24, "spacings_of_the_top_layers_in_the_bulk_and_here_A": [[2.064, 2.046], [2.064, 2.059], [2.064, 2.059]], "percent_of_the_conductance_by_layer_from_the_top": [["Cu", 4.3], ["Cu", 4.0], ["Cu", 4.2], ["Cu", 4.1], ["Cu", 4.2], ["Cu", 4.2], ["Cu", 4.2], ["Cu", 4.2], ["Cu", 4.2], ["Cu", 4.2], ["Cu", 4.2], ["Cu", 4.2], ["Cu", 4.2], ["Cu", 4.2], ["Cu", 4.2], ["Cu", 4.2], ["Cu", 4.2], ["Cu", 4.2], ["Cu", 4.2], ["Cu", 4.2], ["Cu", 4.1], ["Cu", 4.2], ["Cu", 4.0], ["Cu", 4.3]], "surface_states": {"about": "States with over three quarters of their weight within 5 Å of the outermost atoms. We haven't tested which of them are topological.", "percent_of_the_conductance": 0, "percent_of_the_atoms_that_lie_there": 25}}, "structure_in_r²SCAN": {"repeat_A": [[2.5284, 0.0, 0.0], [1.2642, 2.1896, 0.0]], "currents'_directions": {"[10-1]": [1.0, 0.0, 0.0], "[1-21]": [0.0, -1.0, 0.0]}, "atoms_A": [["Cu", 2.528, 1.46, 7.596], ["Cu", 1.264, 0.73, 9.641], ["Cu", 0.0, 0.0, 11.7], ["Cu", 2.528, 1.46, 13.759], ["Cu", 1.264, 0.73, 15.823], ["Cu", 0.0, 0.0, 17.879], ["Cu", 2.528, 1.46, 19.937], ["Cu", 1.264, 0.73, 21.993], ["Cu", 0.0, 0.0, 24.051], ["Cu", 2.528, 1.46, 26.108], ["Cu", 1.264, 0.73, 28.164], ["Cu", 0.0, 0.0, 30.223], ["Cu", 2.528, 1.46, 32.277], ["Cu", 1.264, 0.73, 34.336], ["Cu", 0.0, 0.0, 36.392], ["Cu", 2.528, 1.46, 38.449], ["Cu", 1.264, 0.73, 40.507], ["Cu", 0.0, 0.0, 42.563], ["Cu", 2.528, 1.46, 44.621], ["Cu", 1.264, 0.73, 46.677], ["Cu", 0.0, 0.0, 48.741], ["Cu", 2.528, 1.46, 50.8], ["Cu", 1.264, 0.73, 52.859], ["Cu", 0.0, 0.0, 54.904]]}, "run_times": ["r²SCAN relaxation of a bulk crystal, in VASP (1 atoms): 18 s on 16 vCPUs (AMD EPYC).", "r²SCAN bands of a bulk crystal, in VASP (1 atoms): 175 s on 16 vCPUs (AMD EPYC).", "PBEsol relaxation of a bulk crystal, in VASP, 2 runs (1 atoms): 5 to 10 s each on 16 vCPUs (AMD EPYC).", "PBEsol bands of a bulk crystal, in VASP (1 atoms): 83 s on 16 vCPUs (AMD EPYC).", "RPBE relaxation of a bulk crystal, in VASP, 2 runs (1 atoms): 6 to 14 s each on 16 vCPUs (AMD EPYC).", "RPBE bands of a bulk crystal, in VASP (1 atoms): 78 s on 16 vCPUs (AMD EPYC).", "PBEsol relaxation of a film, in VASP, 2 runs (24 atoms): 1,360 to 6,582 s each on 16 vCPUs (AMD EPYC).", "r²SCAN relaxation of a film, in VASP (24 atoms): 1,914 s on 16 vCPUs (AMD EPYC).", "r²SCAN single point of a film, in VASP, 2 runs (24 atoms): 1,272 to 2,069 s each on 16 vCPUs (AMD EPYC).", "r²SCAN bands of a film, in VASP (24 atoms): 7,174 s on 16 vCPUs (AMD EPYC).", "r²SCAN single point of a bulk crystal, in VASP (1 atoms): 161 s on 16 vCPUs (AMD EPYC).", "PBEsol bands of a film, in VASP (24 atoms): 2,233 s on 16 vCPUs (AMD EPYC).", "PBEsol single point of a bulk crystal, in VASP (1 atoms): 61 s on 16 vCPUs (AMD EPYC).", "RPBE bands of a film, in VASP (24 atoms): 3,330 s on 16 vCPUs (AMD EPYC).", "RPBE single point of a bulk crystal, in VASP (1 atoms): 91 s on 16 vCPUs (AMD EPYC)."]}